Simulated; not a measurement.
{"property": "formation energy and charge levels of a defect in a 2D semiconductor or insulator", "host": "monolayer HfS₂ (1T)", "formula": "HfS2", "defect": "C on a site of S beside C on a site of S in the same plane of atoms", "symbol": "C_S–C_S", "series": ["Atoms on a site of S, beside another of the same in the same plane of atoms, in monolayer HfS₂, with what is put in changing", "Monolayers with C on the site of an anion beside C on the site of an anion in the same plane of atoms, with the host changing"], "method": "Plane-wave PAW DFT in our DFT code, on a free-standing monolayer that repeats only in its plane, with no symmetry and no vibrations. r²SCAN+rVV10 made 86 rough relaxations in a cell of 36 sites at one k-point, from different sites, remade bonds, random moves and net spins, and from the lowest neutral shapes among 120 relaxations in a learned potential. The search had no starts from the learned potential PET-MAD. In 3,051 other cases its starts gave a neutral form over 0.1 eV (4% of a typical gap) below the other first starts' in 1.0%, and such a form of another defect in 2.4%. That test covered only neutral states. r²SCAN+rVV10 relaxed the lowest few at each charge in the main cell of 108 sites at Γ, and HSE06, which has no dispersion here, relaxed the lowest few of those, and each charge's shape at the next. r²SCAN+rVV10 also tried HSE06's lowest. rev-vdW-DF2 relaxed only r²SCAN+rVV10's lowest, or failing that HSE06's. Each of these three functionals has its own lattice, which is held. Forces were brought under 0.025 eV/Å. The charges from −2 to +2 were tried. The screened hybrid is a single point on HSE06's structure. It is r²SCAN with a share of exact exchange that follows the sheet's calculated screening, from 10% at short range to 100% at long range. Spin–orbit coupling is only in the values that name it, which are single points with any moment along the normal. Each listed charge's lowest state in the main cell was tested by our DFT code's search for lower electronic states. A charged cell is corrected to a lone defect by our own form of the dielectric-slab correction (after Komsa and others, Phys. Rev. X 4, 031044), with r²SCAN+rVV10's static polarisabilities and the far atoms' potentials.", "lab_check_and_known_error": "This kind missed its lab check for levels, sites and ionisation energies, and passed it for the type of doping. The levels were measured by tunnelling in Mo and W dichalcogenides on substrates, while these sheets are free, and are themselves uncertain by 0.1 to 0.35 eV. With spin–orbit shifts added, HSE06's one-electron levels missed 21 measured depths by 0.30 eV on average (14% of the gap, against a mark of 10%), mostly by being shallower, and ordered 87% of clearly different pairs rightly. Its charge transition levels missed 12 by 0.29 eV (15%), the screened hybrid's by 0.27 (14%), and both ordered only 55% rightly. HSE06 had the measured type of doping in 24 of 26 cases, and the site, shape or spin in 10 of 14, some of them measured on thicker crystals, and two hosts' ionisation energies missed by 3% on average. Before doubtful measurements were set aside those were 25 of 29, 10 of 15 and, for three hosts, 6%. No formation energy was checked against a measurement. In r²SCAN+rVV10, and mostly in Mo and W dichalcogenides, a cell about twice as large moved formation energies and levels by 0.02 eV on average (under 1% of the mean energy or gap), though a shallow carrier's can move by 0.2. In that functional VASP repeated 49 formation energies to 0.02 eV on average (0.7% of their mean size), and 99 levels to under 0.01 eV (0.3% of the gap). In 59 cases from across this kind, a search with three times the starts found an HSE06 state that was over 0.1 eV lower (4% of a typical gap) at 10 of 195 charges, by up to 0.85 eV, though at none in a Mo or W dichalcogenide.", "definitions": "A defect counts as named while its guests stay near their sites and no other atom leaves its own by most of a bond. Other defects of the same atoms, such as swaps, weren't searched in full. Charge transition levels are thermodynamic, between the lowest shapes and spins found at each charge, and include the weakly screened energy of charging a sheet in vacuum. Of the band gaps, only the screened hybrid's and G₀W₀'s have that energy too, so a level just beyond another method's edge (a negative depth) can be inside a free sheet's gap. The screened hybrid's depths can be a few tenths of an eV too large, as its gap is mostly wider than G₀W₀'s and lacks spin–orbit coupling. A substrate or a dielectric would narrow the gap, and make donors and acceptors shallower. A carrier spreads over the cell if its mean weight on the outer half of the atoms is over 60% of that on all. A charge that is only such a carrier isn't counted, and a method that doesn't hold a charge has no value for its levels. A defect that is positive at mid-gap acts as a donor, and one that is negative as an acceptor, while a neutral one may still be a deep trap. There two charges are given where a level lies within 0.1 eV, and a neutral defect's spread carrier counts as given up. The screening length is 2π times the in-plane polarisability. One-electron levels are Kohn–Sham eigenvalues above that method's valence band, aligned by the far atoms with no charge correction. They're among the ten bands on either side of the last filled one, less those that spread over the cell. Without spin or spin–orbit coupling each holds two electrons. HSE06's solid reservoirs have r²SCAN+rVV10's cells, which are scaled to its own minimum unless they hold layers, chains or molecules. In a limit that is rich in one of the host's elements, the monolayer sets the other's, and no further compound is considered. A method in which the monolayer is unstable against its elements has no such limits. Heights count from the bent sheet, and nearest atoms are in Å from the defect's middle, with z along the normal. Moments are Hirshfeld's. A small v is a vacancy.", "notes": ["In HSE06 and r²SCAN+rVV10 neutral C_S–C_S is metastable, since the same atoms are lower as another defect, which is described at the end. No barrier between them was calculated, and no other neutral value is of that form.", "C_S–C_S(+2) is counted, in r²SCAN+rVV10 and the runs that start from it, with another shape. There: One C lies 1.23 Å inwards and 0.55 Å sideways from a site of S, with 1 S at 1.89 Å and 3 Hf at 2.14 and 2.17 (×2) Å. One C lies 1.84 Å inwards and 0.48 Å sideways from a site of S, with 2 S at 1.90 and 1.93 Å and 3 Hf at 2.18 and 2.45 (×2) Å. The two sites are 3.63 Å apart, in one plane of atoms. Of the host's atoms, these have drawn together: Hf–Hf from 3.63 to 3.26 Å. Of the host's atoms, these have drawn apart: Hf–S from 2.54 to 3.06 Å. The sheet bends by 0.2 Å across the cell. The C and the other C are 3.80 Å apart.", "At the charge +1 the atoms ended as another defect than HSE06's, or didn't settle, in r²SCAN+rVV10, rev-vdW-DF2 and r²SCAN+rVV10 with spin–orbit coupling, so those values are left out.", "The charge +3 wasn't tried, and may be stable too.", "In HSE06 the charge -1 is stable over less than 0.15 eV, which is within the method's error."], "host_values": {"lattice_constants_Å": {"HSE06": [3.649], "r²SCAN+rVV10": [3.633], "rev-vdW-DF2": [3.629]}, "bonds_in_HSE06_Å": {"Hf–S": [2.55]}, "band_gap_eV": {"HSE06": 2.18, "screened hybrid": 3.05, "r²SCAN+rVV10": 1.63, "rev-vdW-DF2": 1.22, "r²SCAN+rVV10 with spin–orbit coupling": 1.56, "G₀W₀ from r²SCAN, on HSE06's structure": 3.04}, "valence_band_from_the_vacuum_eV": {"HSE06": -7.06, "screened hybrid": -7.5, "r²SCAN+rVV10": -6.71, "rev-vdW-DF2": -6.52, "r²SCAN+rVV10 with spin–orbit coupling": -6.64}, "static_screening_length_in_r²SCAN+rVV10_Å": 101.8, "carriers_trapped_by_the_perfect_sheet": {"about": "In the same cells and methods, the sheet with no defect was searched for a pair of holes or of electrons that traps itself, from joined atoms and broken bonds, and in HSE06 for a single carrier, from a few distortions. A positive depth means that they are lower trapped than in the band, and a negative one that the state is metastable. No barrier to trapping was calculated, and none of this was checked against a measurement.", "states": [{"carriers": "two holes", "structure_in_HSE06": "Of the host's atoms, these have drawn together: S–S from 3.65 to 2.09 Å. Of the host's atoms, these have drawn apart: Hf–S from 2.55 to 3.66 Å (×2). The sheet bends by 0.2 Å across the cell.", "transition": "(+2/0)", "above_the_valence_band_eV": {"HSE06": -0.27, "screened hybrid": 0.06, "r²SCAN+rVV10": -0.7}}]}, "formation_energy_eV_per_formula_unit": {"HSE06": -5.32, "r²SCAN+rVV10": -5.21, "rev-vdW-DF2": -4.72}}, "formation_energy_when_neutral_eV": {"caution": "Some of these results are doubtful; see the notes after them.", "from graphite and α-S": {"HSE06": 10.07, "r²SCAN+rVV10": 10.06, "rev-vdW-DF2": 9.38}, "on the two limits": "They are lower bounds, since a guest's own compounds with the host's elements may form first, which can raise them by several eV.", "Hf-rich, with C from graphite": {"HSE06": 4.75, "r²SCAN+rVV10": 4.85, "rev-vdW-DF2": 4.66}, "S-rich, with C from graphite": {"HSE06": 10.07, "r²SCAN+rVV10": 10.06, "rev-vdW-DF2": 9.38}, "notes_on_the_results": {"caution": ["At the charge 0 the same atoms were 2.0 eV lower as another defect, in HSE06, which isn't counted."]}}, "energy_to_part_it_into_its_two_neutral_defects_eV": {"HSE06": 0.6, "r²SCAN+rVV10": 0.65, "rev-vdW-DF2": 0.62}, "charge_with_the_Fermi_level_at_mid_gap": {"HSE06": "0", "screened hybrid": "0"}, "charges_stable_within_the_gap": {"HSE06": [2, 0, -1, -2], "screened hybrid": [2, 0, -1, -2]}, "charge_transition_levels": [{"transition": "(+2/+1)", "caution": "Some of these results are doubtful; see the notes after them.", "from_the_vacuum_eV": {"HSE06": -6.1, "screened hybrid": -6.28}, "above_the_valence_band_eV": {"HSE06": 0.96, "screened hybrid": 1.22}, "below_the_conduction_band_eV": {"HSE06": 1.23, "screened hybrid": 1.84}, "notes_on_the_results": {"caution": ["At the charge +2, r²SCAN+rVV10 has another shape or spin than HSE06, and rev-vdW-DF2 starts from that. At the charge +2 the same atoms were 1.8 eV lower as another defect, in r²SCAN+rVV10's rough search, which isn't counted. At the charge +1 the same atoms were 2.5 eV lower as another defect, in r²SCAN+rVV10, which isn't counted. In HSE06 the charge +1 is never the lowest (negative U)."]}}, {"transition": "(+1/0)", "caution": "Some of these results are doubtful; see the notes after them.", "from_the_vacuum_eV": {"HSE06": -6.66, "screened hybrid": -6.67}, "above_the_valence_band_eV": {"HSE06": 0.4, "screened hybrid": 0.82}, "below_the_conduction_band_eV": {"HSE06": 1.78, "screened hybrid": 2.23}, "notes_on_the_results": {"caution": ["At the charge +1 the same atoms were 2.5 eV lower as another defect, in r²SCAN+rVV10, which isn't counted. At the charge 0 the same atoms were 2.0 eV lower as another defect, in HSE06, which isn't counted. In HSE06 the charge +1 is never the lowest (negative U)."]}}, {"transition": "(0/-1)", "caution": "Some of these results are doubtful; see the notes after them.", "from_the_vacuum_eV": {"HSE06": -5.43, "screened hybrid": -5.6, "r²SCAN+rVV10": -5.56, "rev-vdW-DF2": -5.49, "r²SCAN+rVV10 with spin–orbit coupling": -5.57}, "above_the_valence_band_eV": {"HSE06": 1.62, "screened hybrid": 1.9, "r²SCAN+rVV10": 1.15, "rev-vdW-DF2": 1.03, "r²SCAN+rVV10 with spin–orbit coupling": 1.08}, "below_the_conduction_band_eV": {"HSE06": 0.56, "screened hybrid": 1.16, "r²SCAN+rVV10": 0.48, "rev-vdW-DF2": 0.19, "r²SCAN+rVV10 with spin–orbit coupling": 0.49}, "notes_on_the_results": {"caution": ["At the charge 0 the same atoms were 2.0 eV lower as another defect, in HSE06, which isn't counted. At the charge -1 the same atoms were 1.4 eV lower as another defect, in r²SCAN+rVV10's rough search, which isn't counted."]}}, {"transition": "(-1/-2)", "caution": "Some of these results are doubtful; see the notes after them.", "from_the_vacuum_eV": {"HSE06": -5.3, "screened hybrid": -5.31, "r²SCAN+rVV10": -5.28, "rev-vdW-DF2": -5.4, "r²SCAN+rVV10 with spin–orbit coupling": -5.27}, "above_the_valence_band_eV": {"HSE06": 1.75, "screened hybrid": 2.18, "r²SCAN+rVV10": 1.43, "rev-vdW-DF2": 1.12, "r²SCAN+rVV10 with spin–orbit coupling": 1.37}, "below_the_conduction_band_eV": {"HSE06": 0.43, "screened hybrid": 0.87, "r²SCAN+rVV10": 0.19, "rev-vdW-DF2": 0.1, "r²SCAN+rVV10 with spin–orbit coupling": 0.19}, "notes_on_the_results": {"caution": ["At the charge -1 the same atoms were 1.4 eV lower as another defect, in r²SCAN+rVV10's rough search, which isn't counted."]}}, {"transition": "(+2/0)", "caution": "Some of these results are doubtful; see the notes after them.", "from_the_vacuum_eV": {"HSE06": -6.38, "screened hybrid": -6.48, "r²SCAN+rVV10": -6.46, "rev-vdW-DF2": -6.47, "r²SCAN+rVV10 with spin–orbit coupling": -6.45}, "above_the_valence_band_eV": {"HSE06": 0.68, "screened hybrid": 1.02, "r²SCAN+rVV10": 0.25, "rev-vdW-DF2": 0.05, "r²SCAN+rVV10 with spin–orbit coupling": 0.19}, "below_the_conduction_band_eV": {"HSE06": 1.51, "screened hybrid": 2.04, "r²SCAN+rVV10": 1.38, "rev-vdW-DF2": 1.17, "r²SCAN+rVV10 with spin–orbit coupling": 1.38}, "notes_on_the_results": {"caution": ["At the charge +2, r²SCAN+rVV10 has another shape or spin than HSE06, and rev-vdW-DF2 starts from that. At the charge +2 the same atoms were 1.8 eV lower as another defect, in r²SCAN+rVV10's rough search, which isn't counted. At the charge 0 the same atoms were 2.0 eV lower as another defect, in HSE06, which isn't counted."]}}], "agreement_of_the_methods": "HSE06, r²SCAN+rVV10 and rev-vdW-DF2 agree on the sign of the formation energy from the elements, and span 0.69 eV, or 7% of the largest. HSE06 and screened hybrid agree on its charge at mid-gap. From the vacuum, the 2 functionals' (+2/+1) levels span 0.18 eV, or 8% of HSE06's gap. From the vacuum, the 2 functionals' (+1/0) levels span 0.01 eV, or 0% of HSE06's gap. From the vacuum, the 4 functionals' (0/-1) levels span 0.17 eV, or 8% of HSE06's gap. From the vacuum, the 4 functionals' (-1/-2) levels span 0.12 eV, or 5% of HSE06's gap. From the vacuum, the 4 functionals' (+2/0) levels span 0.10 eV, or 5% of HSE06's gap.", "states": [{"charge": 2, "method": "HSE06", "net_spin_μB": 0, "structure": "One C lies 1.25 Å inwards and 0.53 Å sideways from a site of S, with 1 S at 1.89 Å and 3 Hf at 2.13 and 2.17 (×2) Å. One C lies 1.90 Å inwards and 0.47 Å sideways from a site of S, with 2 S at 1.88 Å and 3 Hf at 2.20, 2.41 and 2.46 Å. The two sites are 3.65 Å apart, in one plane of atoms. Of the host's atoms, these have drawn together: Hf–Hf from 3.65 to 3.29 Å. Of the host's atoms, these have drawn apart: Hf–S from 2.55 to 3.41 Å. The sheet bends by 0.3 Å across the cell. The C and the other C are 3.87 Å apart.", "Bader_charges_e": ["C -1.46", "C -1.05"], "one_electron_levels_in_the_gap_eV": {"HSE06": ["0.05: filled, 52% on S, 31% on C, 17% on Hf", "0.26: filled, 46% on S, 36% on C, 18% on Hf"], "r²SCAN+rVV10 with spin–orbit coupling": ["0.24 (×2): filled"]}, "charge_correction_eV": 1.89, "nearest_atoms": ["C 1.26 -1.68 0.14", "C -1.06 1.30 -0.70", "S -2.56 0.76 -1.70", "S 2.41 -2.26 -1.23", "S 0.40 0.95 -1.84", "Hf 2.80 -0.23 0.28", "Hf -0.68 -0.83 -0.33", "Hf 0.71 -3.78 0.01", "Hf -2.79 2.98 -0.52", "Hf 0.71 3.00 -0.47", "S -1.02 4.22 -1.86", "S -1.08 -2.81 -1.70", "S 2.28 1.92 1.29", "S -2.56 -1.36 1.24", "S -4.38 1.86 1.17", "S 2.58 -4.62 1.49", "S -2.77 4.85 1.16", "S 0.70 4.89 1.19", "S 4.50 -1.37 1.61", "Hf 4.45 -3.53 0.17", "S -1.07 -4.61 1.46", "Hf -4.57 -0.35 -0.02"]}, {"charge": 1, "method": "HSE06", "net_spin_μB": 1, "structure": "One C lies 0.67 Å inwards from a site of S, with 3 Hf at 2.11, 2.15 and 2.17 Å. One C lies 1.80 Å inwards and 0.48 Å sideways from a site of S, with 2 S at 1.88 and 1.90 Å and 3 Hf at 2.14, 2.40 and 2.59 Å. The two sites are 3.65 Å apart, in one plane of atoms. The sheet bends by 0.3 Å across the cell. The C and the other C are 4.17 Å apart.", "largest_moments_μB": ["C 0.52", "Hf 0.08", "Hf 0.08", "Hf 0.08"], "Bader_charges_e": ["C -1.49", "C -1.02"], "one_electron_levels_in_the_gap_eV": {"HSE06": ["0.06: up, filled, 72% on S, 17% on C, 12% on Hf", "0.08: down, filled, 69% on S, 18% on C, 13% on Hf", "1.31: down, empty, 38% on C, 34% on Hf, 28% on S"]}, "charge_correction_eV": 0.48, "nearest_atoms": ["C 1.35 -2.17 0.57", "C -0.87 1.22 -0.43", "S -2.15 0.25 -1.41", "S -0.67 2.82 -1.43", "Hf -0.24 -1.29 -0.51", "Hf -2.62 2.19 0.36", "Hf 3.15 -1.28 -0.19", "Hf 1.41 -4.22 -0.14", "Hf 1.44 1.85 -0.40", "S 1.60 -0.19 -1.89", "S 3.29 -3.37 -1.66", "S -0.49 -3.37 -1.76", "S -2.02 -2.08 1.21", "S 1.33 3.85 1.27", "S 3.06 0.88 1.21", "S -0.42 -5.29 1.31", "S 3.18 -5.32 1.33", "S 4.99 -2.23 1.30", "S -4.21 0.90 1.66", "S -2.30 4.22 1.66", "S -4.19 3.10 -1.26"], "next_states_found": [{"higher_by_eV": {"HSE06": 0.63}, "net_spin_μB": 1, "structure": "One C lies 1.23 Å inwards and 0.54 Å sideways from a site of S, with 1 S at 1.88 Å and 3 Hf at 2.14 and 2.17 (×2) Å. One C lies 1.84 Å inwards and 0.49 Å sideways from a site of S, with 2 S at 1.89 and 1.91 Å and 3 Hf at 2.18 and 2.46 (×2) Å. The two sites are 3.66 Å apart, in one plane of atoms. Of the host's atoms, these have drawn together: Hf–Hf from 3.65 to 3.26 Å. Of the host's atoms, these have drawn apart: Hf–S from 2.55 to 3.09 Å. The sheet bends by 0.2 Å across the cell. The C and the other C are 3.80 Å apart."}]}, {"charge": 0, "method": "HSE06", "net_spin_μB": 0, "structure": "One C lies 0.46 Å inwards and 0.10 Å sideways from a site of S, with 3 Hf at 2.05 (×2) and 2.08 Å. One C lies 1.83 Å inwards and 0.47 Å sideways from a site of S, with 2 S at 1.90 Å and 3 Hf at 2.19, 2.40 and 2.45 Å. The two sites are 3.65 Å apart, in one plane of atoms. Of the host's atoms, these have drawn together: Hf–Hf from 3.65 to 3.17 Å and Hf–Hf from 3.65 to 3.30 Å. The sheet bends by 0.2 Å across the cell. The C and the other C are 3.65 Å apart.", "Bader_charges_e": ["C -1.77", "C -1.06"], "one_electron_levels_in_the_gap_eV": {"HSE06": ["0.23: filled, 46% on S, 35% on C, 20% on Hf"], "r²SCAN+rVV10 with spin–orbit coupling": ["0.16 (×2): filled"]}, "nearest_atoms": ["C 1.24 -2.01 0.99", "C -0.61 0.77 -0.48", "S -2.12 0.20 -1.45", "S 0.86 0.23 -1.56", "Hf -0.53 -1.29 0.26", "Hf 2.80 -1.01 0.12", "Hf 1.25 -3.92 0.18", "Hf 1.13 2.42 -0.37", "Hf -2.39 2.45 -0.40", "S -0.63 3.64 -1.78", "S 3.01 -3.01 -1.46", "S -0.69 -3.13 -1.38", "S 2.78 1.34 1.23", "S -4.04 1.35 1.27", "S 1.11 4.34 1.24", "S -2.38 4.34 1.24", "S 4.81 -1.91 1.41", "S 3.09 -5.12 1.49", "S -2.49 -2.00 1.61", "S -0.63 -5.15 1.54"], "next_states_found": [{"higher_by_eV": {"HSE06": 0.11}, "net_spin_μB": 0, "structure": "One C lies 0.66 Å inwards from a site of S, with 3 Hf at 2.04 and 2.06 (×2) Å. One C lies 1.77 Å inwards and 0.49 Å sideways from a site of S, with 2 S at 1.88 and 1.91 Å and 3 Hf at 2.14, 2.39 and 2.63 Å. The two sites are 3.65 Å apart, in one plane of atoms. Of the host's atoms, these have drawn together: Hf–Hf from 3.65 to 3.25 Å (×2) and Hf–Hf from 3.65 to 3.27 Å. The sheet bends by 0.3 Å across the cell. The C and the other C are 4.21 Å apart."}]}, {"charge": -1, "method": "HSE06", "net_spin_μB": 1, "structure": "One C lies 0.55 Å inwards and 0.11 Å sideways from a site of S, with 3 Hf at 2.07 Å. One C lies 1.38 Å inwards and 0.50 Å sideways from a site of S, with 1 S at 1.82 Å and 3 Hf at 2.19, 2.22 and 2.40 Å. The two sites are 3.65 Å apart, in one plane of atoms. Of the host's atoms, these have drawn together: Hf–Hf from 3.65 to 3.23 Å and Hf–Hf from 3.65 to 3.30 Å. The sheet bends by 0.2 Å across the cell. The C and the other C are 3.34 Å apart.", "largest_moments_μB": ["C 0.45", "S 0.15", "Hf 0.09", "Hf 0.06"], "Bader_charges_e": ["C -1.75", "C -1.18"], "one_electron_levels_in_the_gap_eV": {"HSE06": ["0.06: up, filled, 58% on S, 26% on C, 16% on Hf", "0.22: up, filled, 41% on C, 38% on S, 21% on Hf", "0.16: down, filled, 39% on C, 37% on S, 24% on Hf", "1.73: down, empty, 35% on C, 33% on S, 32% on Hf"], "r²SCAN+rVV10 with spin–orbit coupling": ["0.02: filled", "0.08: filled", "0.14: filled", "1.10: empty"]}, "charge_correction_eV": 0.45, "nearest_atoms": ["C 1.00 -2.05 0.84", "C -0.28 0.90 -0.06", "S 0.80 0.31 -1.40", "Hf 2.66 -1.06 0.13", "Hf 1.08 -3.95 0.03", "Hf -0.72 -1.27 -0.01", "Hf 1.21 2.50 -0.14", "Hf -2.36 2.06 -0.39", "S -2.64 -0.05 -1.70", "S -0.65 3.47 -1.69", "S 2.94 -3.03 -1.49", "S -0.80 -3.22 -1.58", "S 2.82 1.26 1.35", "S -4.16 1.15 1.22", "S -2.45 4.14 1.22", "S 4.66 -1.99 1.43", "S 2.91 -5.17 1.42", "S -0.76 -5.20 1.41", "S -2.61 -2.07 1.39", "S 1.09 4.42 1.38"], "next_states_found": [{"higher_by_eV": {"HSE06": 0.08}, "net_spin_μB": 1, "structure": "One C lies 0.66 Å inwards and 0.09 Å sideways from a site of S, with 3 Hf at 2.05 and 2.07 (×2) Å. One C lies 1.31 Å inwards and 0.76 Å sideways from a site of S, with 1 S at 1.82 Å and 3 Hf at 2.15 (×2) and 2.99 Å. The two sites are 3.65 Å apart, in one plane of atoms. Of the host's atoms, these have drawn together: Hf–Hf from 3.65 to 3.26 Å and Hf–Hf from 3.65 to 3.28 Å. The sheet bends by 0.2 Å across the cell. The C and the other C are 4.26 Å apart."}]}, {"charge": -2, "method": "HSE06", "net_spin_μB": 0, "structure": "One C lies 0.53 Å inwards and 0.09 Å sideways from a site of S, with 3 Hf at 2.05 (×2) and 2.08 Å. One C lies 1.32 Å inwards and 0.43 Å sideways from a site of S, with 1 S at 1.89 Å and 3 Hf at 2.12 and 2.20 (×2) Å. The two sites are 3.65 Å apart, in one plane of atoms. Of the host's atoms, these have drawn together: Hf–Hf from 3.65 to 3.25 Å and Hf–Hf from 3.65 to 3.29 Å. The sheet bends by 0.2 Å across the cell. The C and the other C are 3.39 Å apart.", "Bader_charges_e": ["C -1.76", "C -1.41"], "one_electron_levels_in_the_gap_eV": {"HSE06": ["0.13: filled, 43% on S, 35% on C, 22% on Hf", "0.62: filled, 42% on C, 35% on S, 23% on Hf"], "r²SCAN+rVV10 with spin–orbit coupling": ["0.07 (×2): filled", "0.54 (×2): filled"]}, "charge_correction_eV": 1.86, "nearest_atoms": ["C 1.03 -2.06 0.87", "C -0.33 0.93 0.02", "S 0.79 0.30 -1.38", "Hf 2.64 -1.04 0.11", "Hf 1.09 -3.95 0.05", "Hf -0.70 -1.24 0.06", "Hf 1.18 2.42 -0.04", "Hf -2.22 1.97 -0.38", "S -0.59 3.48 -1.69", "S -2.64 -0.12 -1.72", "S 2.94 -3.04 -1.49", "S -0.80 -3.21 -1.54", "S -4.15 1.13 1.19", "S -2.44 4.12 1.20", "S 2.89 1.22 1.41", "S 4.69 -2.00 1.42", "S 2.93 -5.19 1.41", "S -0.74 -5.22 1.43", "S -2.62 -2.08 1.42", "S 1.09 4.41 1.42"], "next_states_found": [{"higher_by_eV": {"HSE06": 0.5}, "net_spin_μB": 2, "structure": "One C lies 0.58 Å inwards from a site of S, with 3 Hf at 2.13 (×2) and 2.18 Å. One C lies 0.58 Å inwards from a site of S, with 3 Hf at 2.13 (×2) and 2.18 Å. The two sites are 3.65 Å apart, in one plane of atoms. The C and the other C are 3.57 Å apart."}]}], "lowest_neutral_shapes_of_the_search": [{"method": "r²SCAN+rVV10, roughly, in the small cell", "above_the_lowest_eV": 0.0, "net_spin_μB": 0, "structure": "One C lies 0.44 Å inwards and 0.12 Å sideways from a site of S, with 3 Hf at 2.05 (×2) and 2.07 Å. One C lies 1.79 Å inwards and 0.47 Å sideways from a site of S, with 2 S at 1.91 and 1.93 Å and 3 Hf at 2.17, 2.38 and 2.47 Å. The two sites are 3.64 Å apart, in one plane of atoms. Of the host's atoms, these have drawn together: Hf–Hf from 3.63 to 3.15 Å and Hf–Hf from 3.63 to 3.27 Å. The sheet bends by 0.2 Å across the cell. The C and the other C are 3.62 Å apart."}, {"method": "r²SCAN+rVV10, roughly, in the small cell", "above_the_lowest_eV": 0.06, "net_spin_μB": 0, "structure": "One C lies 0.63 Å inwards from a site of S, with 3 Hf at 2.05 (×2) and 2.07 Å. One C lies 1.79 Å inwards and 0.45 Å sideways from a site of S, with 2 S at 1.89 and 1.92 Å and 3 Hf at 2.13, 2.38 and 2.59 Å. The two sites are 3.64 Å apart, in one plane of atoms. Of the host's atoms, these have drawn together: Hf–Hf from 3.63 to 3.24 Å and Hf–Hf from 3.63 to 3.25 Å. The sheet bends by 0.2 Å across the cell. The C and the other C are 4.20 Å apart."}, {"method": "r²SCAN+rVV10, roughly, in the small cell", "above_the_lowest_eV": 0.17, "net_spin_μB": 0, "structure": "One C lies 0.53 Å inwards and 0.05 Å sideways from a site of S, with 3 Hf at 2.08 (×2) and 2.09 Å. One C lies 0.54 Å from the sheet's middle plane, with 1 S at 1.69 Å and 3 Hf at 2.14, 2.21 and 2.70 Å. A site of S is empty, and around it Hf–Hf is 4.05, 4.19 and 4.23 Å, against 3.63 Å in the perfect sheet. The two sites are 3.63 Å apart, in one plane of atoms. Of the host's atoms, these have drawn together: Hf–Hf from 3.63 to 3.18 Å. Of the host's atoms, these have drawn apart: Hf–S from 2.54 to 3.48 Å. The C and the other C are 2.82 Å apart."}], "the_same_neutral_atoms_as_another_defect": {"lower_by_eV": {"HSE06": 1.97, "r²SCAN+rVV10": 1.92}, "method": "HSE06", "net_spin_μB": 0, "structure": "One C lies 0.61 Å inwards and 0.32 Å sideways from a site of S, with 1 C at 1.33 Å and 3 Hf at 2.21, 2.27 and 2.29 Å. One C lies 0.83 Å from the sheet's middle plane, with 1 C at 1.33 Å and 3 Hf at 2.24, 2.27 and 2.34 Å. A site of S is empty, and around it Hf–Hf is 3.61, 4.05 and 4.13 Å, against 3.65 Å in the perfect sheet. The two sites are 3.65 Å apart, in one plane of atoms. Of the host's atoms, these have drawn together: Hf–Hf from 3.65 to 3.21 Å. The sheet bends by 0.3 Å across the cell. The C and the other C are 1.33 Å apart."}, "run_times": ["r²SCAN+rVV10 single point in our DFT code (36 atoms): 14 s on 4 vCPUs (AMD EPYC).", "r²SCAN+rVV10 rough relaxations of the search, up to eight in turn, in our DFT code, 17 runs (36 atoms): 85 to 1,311 s each on 4 vCPUs (AMD EPYC 9755).", "relaxations with a learned potential, and not DFT (36 atoms): 9 s on one shared H100.", "r²SCAN+rVV10 single point in our DFT code, 7 runs (108 atoms): 43 to 203 s each on 16 vCPUs (AMD EPYC, AMD EPYC 9755).", "r²SCAN+rVV10 relaxation in our DFT code, 15 runs (108 atoms): 182 to 1,438 s each on 16 vCPUs (AMD EPYC 9755).", "HSE06 single point in our DFT code (108 atoms): 17 s on one H200.", "HSE06 relaxation in our DFT code, 18 runs (108 atoms): 14 to 42 s each on one H100.", "r²SCAN+rVV10 search for a lower electronic state in our DFT code, 6 runs (108 atoms): 404 to 936 s each on 16 vCPUs (AMD EPYC 9755, Intel Xeon Platinum 8488C).", "HSE06 search for a lower electronic state in our DFT code, 7 runs (108 atoms): 34 to 62 s each on one H100.", "screened hybrid single point in our DFT code (108 atoms): 38 s on one H200.", "screened hybrid single point with a search for a lower electronic state in our DFT code, 5 runs (108 atoms): 44 to 119 s each on one H100.", "rev-vdW-DF2 single point in our DFT code (108 atoms): 30 s on 16 vCPUs (AMD EPYC).", "rev-vdW-DF2 relaxation with a search for a lower electronic state in our DFT code, 5 runs (108 atoms): 139 to 430 s each on 16 vCPUs (AMD EPYC 9755).", "r²SCAN+rVV10 spin–orbit single point in our DFT code (108 atoms): 22 s on one H100.", "r²SCAN+rVV10 spin–orbit single point with a search for a lower electronic state in our DFT code, 5 runs (108 atoms): 22 to 44 s each on one H100."]}